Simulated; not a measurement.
{"material": "amorphous SiO₂/largely crystalline HfO₂ with an oxide layer of 50% Be and 50% Mg", "family": "dipole layers between amorphous silica and largely crystalline hafnia", "design": {"dopant": "Mg", "codopant": "Be", "share": 50}, "added_cations_1e14_per_cm2": {"Be": 3.63, "Mg": 3.63}, "method": "Learned potentials made this structure. NEP89 quenched the two films, and PET-MAD relaxed them, and then, with every mass set to 25 u, melted the middle of the stack at 5000 K, held it at 3200 K for 4.5 ps, cooled it to 1400 K in 9 ps and then to 100 K, and relaxed it. r²SCAN at 500 eV (PAW, Γ point, dipole correction) then relaxed it for up to 12 steps, towards 0.12 eV/Å. Atoms tagged 0 stayed where the potentials put them, and those tagged 2 moved as one body. The undoped stacks' and crystalline oxides' values were calculated beforehand in the DFT code, with the same PAW files. A threshold shift is the vacuum step of a blank, which is the same stack with a layer of HfO₂, less this stack's.", "check_against_measurements": "This method missed its check: for six elements, differences between mean shifts were 0.32 V off, where 0.25 was allowed and predicting no change gives 0.44. That supports a large change's direction, and not its size. The other quantities are unchecked. No measured shift was compared for Be.", "limits": "There is no silicon channel, gate metal or fixed charge, and the layer was put at the interface by hand. The potentials have no explicit long-range electrostatics. PET-MAD's energies favour large dipoles more than r²SCAN's do, so it probably exaggerates differences between layers. The slab's free faces can set its gap. The melt's height is fixed by an assumed volume for each oxide, which the added thickness mostly repeats.", "note": "This is one small glass. Its step scatters from glass to glass by 0.6 to 1.2 V, depending on the layer, so only the mean of many is a prediction. A state's shares are as the DFT code divides it among the atoms, and another division would give other shares.", "zero_of_the_shifts": "The blank only adds HfO₂ to HfO₂, which should shift nothing, yet its vacuum step lies 0.26 ± 0.05 V from that of the stack with no layer, for an unknown cause. So the zero of these shifts is unsure by about that much, and those from the blank were mostly more negative than the measured ones. This layer's mean shift is negative from the blank and positive from the stack with no layer, so the calculation doesn't show which way it moves a threshold.", "threshold_shift_of_all_cells_V": {"mean": -0.134, "standard_error": 0.073, "cells": 125, "mean_from_the_stack_with_no_layer": 0.137}, "r2SCAN": {"vacuum_step_hafnia_less_silica_eV": -1.71, "slab_gap_eV": 3.744, "highest_filled_state_shares": {"O": 0.96, "Si": 0.03, "Hf": 0.01, "Mg": 0.0, "Be": 0.0}, "lowest_empty_state_shares": {"O": 0.39, "Si": 0.0, "Hf": 0.61, "Mg": 0.0, "Be": 0.0}, "threshold_shift_V": 0.151, "largest_force_left_eV_per_angstrom": 0.634, "dopants": {"Be": {"effective_coordination_number": 3.2, "oxygen_bond_angstrom": 1.58, "share_of_its_oxygens_on_Si": 0.54, "share_of_its_oxygens_on_Hf": 0.46}, "Mg": {"effective_coordination_number": 4.77, "oxygen_bond_angstrom": 2.081, "share_of_its_oxygens_on_Si": 0.38, "share_of_its_oxygens_on_Hf": 0.62}}, "Si_O_Si_bridges": 43, "oxygens_on_one_Si": 11, "O_O_bonds": 0}, "structure_from_the_learned_potentials": {"cell_angstrom": [10.5, 10.5, 28.0], "elements": "O O Si O O O O Si Si O O Si O O O Si O O Si Si Si O O Si O O O Si O O Si Si O O O O O Si Si O O O Si Si O O Si O O Si O O O O O O O O O Si O Si Si O O O O Si Si O O Si O Hf O Hf O Hf Hf O O Hf Hf O O O O Hf O O O O O O O Hf O Hf O Hf O Hf O O Hf O O Hf O O O Hf O Hf O O O O O Hf O O O Hf O O O O Hf Hf O Hf Hf Hf O O O Hf O O O O O Hf Mg Be Mg O O Mg O Be Be O Mg O O Be O O", "tags": "0111010001010011100100100000110011000100101011101110101000011010111101111122111211212222112221121111121221112222222211111211121212211212222112221111111111111111", "positions_angstrom": [[2.293, 9.936, 7.326], [7.558, 1.446, 10.517], [5.02, 1.322, 14.703], [2.645, 5.534, 10.949], [10.026, 10.475, 7.531], [9.44, 8.704, 10.986], [7.614, 9.796, 6.222], [3.198, 8.731, 6.732], [0.568, 2.601, 8.799], [6.296, 1.833, 15.554], [9.346, 1.275, 5.434], [4.046, 0.843, 12.008], [1.461, 1.271, 8.807], [9.196, 4.045, 5.566], [7.223, 3.584, 13.322], [6.91, 5.621, 9.89], [7.551, 8.357, 12.751], [6.15, 9.936, 8.378], [1.002, 10.329, 8.226], [6.29, 4.833, 12.916], [3.392, 6.002, 7.608], [3.493, 7.612, 7.884], [7.664, 6.98, 10.357], [0.441, 7.893, 5.931], [5.853, 1.203, 6.416], [0.282, 7.858, 7.573], [1.754, 5.787, 7.674], [6.083, 5.442, 6.873], [6.892, 9.545, 10.649], [4.918, 0.874, 10.583], [0.398, 6.431, 8.383], [9.341, 2.633, 6.355], [6.991, 6.062, 13.703], [3.978, 3.296, 10.626], [2.081, 8.043, 5.66], [0.166, 2.857, 7.257], [4.703, 9.292, 6.25], [2.971, 4.33, 9.893], [6.062, 10.117, 6.762], [10.09, 9.16, 5.35], [2.91, 9.292, 14.782], [6.029, 2.026, 8.877], [6.688, 7.618, 13.89], [9.2, 10.286, 6.126], [0.964, 9.381, 9.517], [1.531, 3.707, 9.49], [0.489, 9.179, 11.043], [9.614, 5.577, 7.788], [0.601, 10.46, 11.932], [4.248, 9.206, 13.886], [9.686, 2.373, 9.506], [6.267, 6.156, 8.316], [3.924, 9.801, 12.404], [4.55, 5.86, 6.407], [2.632, 1.629, 12.142], [10.116, 6.56, 5.42], [7.469, 5.895, 6.1], [5.995, 3.833, 6.877], [8.076, 2.392, 7.335], [6.469, 0.363, 9.8], [7.085, 8.106, 15.358], [9.087, 5.544, 6.211], [8.456, 2.832, 10.417], [3.85, 4.76, 8.578], [1.474, 7.985, 11.602], [0.751, 5.802, 12.746], [7.746, 4.194, 9.736], [1.292, 6.402, 11.353], [6.465, 2.39, 7.359], [6.074, 5.219, 11.287], [0.374, 6.341, 9.977], [7.886, 8.387, 11.164], [6.346, 4.499, 19.03], [8.097, 0.776, 18.61], [4.626, 0.491, 20.64], [8.118, 1.752, 22.219], [3.134, 6.83, 17.847], [1.306, 5.822, 18.536], [1.062, 5.68, 14.734], [6.364, 2.904, 22.648], [0.468, 1.81, 13.758], [6.532, 8.593, 17.19], [9.864, 4.338, 21.117], [1.113, 2.193, 16.74], [4.625, 5.74, 20.635], [9.871, 0.462, 22.593], [1.115, 0.496, 20.636], [4.62, 7.0, 22.216], [3.155, 1.729, 18.153], [2.516, 4.247, 14.487], [9.874, 8.153, 22.646], [8.121, 8.468, 20.833], [4.623, 8.467, 20.828], [6.514, 9.714, 19.0], [4.918, 1.777, 13.084], [4.619, 1.752, 22.219], [0.58, 7.587, 15.634], [4.56, 5.492, 18.405], [2.968, 6.573, 15.164], [9.936, 3.449, 16.898], [4.76, 4.736, 13.525], [1.116, 1.753, 22.218], [1.033, 4.878, 16.794], [1.115, 3.22, 20.827], [1.117, 7.003, 22.213], [6.324, 1.669, 18.25], [4.581, 4.255, 16.87], [9.201, 2.97, 13.742], [6.375, 0.462, 22.591], [4.618, 3.214, 20.824], [2.868, 5.711, 22.579], [9.871, 9.59, 21.12], [8.114, 5.746, 20.636], [2.867, 4.333, 21.114], [8.116, 3.219, 20.829], [1.11, 5.744, 20.633], [9.967, 4.377, 14.884], [2.816, 4.539, 19.042], [8.483, 7.546, 17.724], [9.986, 8.715, 17.159], [6.094, 6.804, 17.965], [2.868, 8.15, 22.645], [3.572, 1.7, 15.304], [4.566, 0.363, 18.513], [9.891, 4.857, 18.841], [6.369, 5.711, 22.592], [9.859, 9.909, 18.859], [6.368, 8.152, 22.65], [2.454, 8.143, 16.408], [6.374, 9.586, 21.122], [8.126, 0.495, 20.638], [1.292, 0.812, 18.374], [7.933, 5.698, 18.46], [6.367, 4.337, 21.119], [9.677, 2.003, 18.39], [9.866, 2.904, 22.646], [2.868, 0.461, 22.587], [8.12, 7.0, 22.22], [2.867, 2.902, 22.644], [4.656, 9.354, 17.124], [2.776, 9.903, 19.028], [1.12, 8.47, 20.822], [9.865, 5.712, 22.589], [2.871, 9.586, 21.119], [6.292, 3.283, 17.078], [7.687, 1.104, 15.834], [3.438, 3.364, 12.915], [5.06, 7.827, 13.72], [9.224, 3.16, 11.786], [2.924, 3.152, 16.61], [1.159, 10.038, 16.739], [4.905, 2.32, 9.928], [3.705, 5.291, 14.574], [8.02, 10.298, 16.769], [1.621, 0.95, 15.217], [0.816, 7.708, 18.142], [8.037, 4.32, 17.042], [1.136, 1.2, 12.505], [5.324, 10.235, 14.554], [8.843, 2.072, 15.594]]}, "structure_after_r2SCAN": {"cell_angstrom": [10.5, 10.5, 28.0], "elements": "O O Si O O O O Si Si O O Si O O O Si O O Si Si Si O O Si O O O Si O O Si Si O O O O O Si Si O O O Si Si O O Si O O Si O O O O O O O O O Si O Si Si O O O O Si Si O O Si O Hf O Hf O Hf Hf O O Hf Hf O O O O Hf O O O O O O O Hf O Hf O Hf O Hf O O Hf O O Hf O O O Hf O Hf O O O O O Hf O O O Hf O O O O Hf Hf O Hf Hf Hf O O O Hf O O O O O Hf Mg Be Mg O O Mg O Be Be O Mg O O Be O O", "tags": "0111010001010011100100100000110011000100101011101110101000011010111101111122111211212222112221121111121221112222222211111211121212211212222112221111111111111111", "positions_angstrom": [[2.293, 9.936, 7.326], [7.552, 1.408, 10.493], [4.637, 1.02, 14.498], [2.652, 5.532, 10.91], [10.026, 10.475, 7.531], [9.358, 8.63, 10.779], [7.614, 9.796, 6.222], [3.198, 8.731, 6.732], [0.568, 2.601, 8.799], [5.892, 1.586, 15.337], [9.346, 1.275, 5.434], [3.745, 0.792, 11.751], [1.461, 1.271, 8.807], [9.196, 4.045, 5.566], [6.97, 3.331, 13.115], [6.824, 5.554, 9.852], [7.593, 8.238, 12.716], [6.15, 9.936, 8.378], [1.002, 10.329, 8.226], [6.072, 4.614, 12.754], [3.392, 6.002, 7.608], [3.493, 7.612, 7.884], [7.53, 6.897, 10.4], [0.441, 7.893, 5.931], [5.853, 1.203, 6.416], [0.282, 7.858, 7.573], [1.754, 5.787, 7.674], [6.083, 5.442, 6.873], [6.813, 9.519, 10.678], [4.833, 0.859, 10.472], [0.398, 6.431, 8.383], [9.341, 2.633, 6.355], [6.861, 5.865, 13.425], [3.902, 3.231, 10.578], [2.081, 8.043, 5.66], [0.166, 2.857, 7.257], [4.703, 9.292, 6.25], [2.952, 4.321, 9.864], [6.062, 10.117, 6.762], [10.09, 9.16, 5.35], [2.74, 8.837, 14.299], [6.029, 2.026, 8.877], [6.473, 7.411, 13.551], [9.2, 10.286, 6.126], [0.989, 9.389, 9.534], [1.501, 3.73, 9.47], [0.4, 9.084, 11.005], [9.614, 5.577, 7.788], [0.415, 10.288, 12.009], [4.046, 8.958, 13.365], [9.691, 2.327, 9.51], [6.267, 6.156, 8.316], [3.598, 9.724, 12.002], [4.55, 5.86, 6.407], [2.334, 1.596, 11.839], [10.116, 6.56, 5.42], [7.469, 5.895, 6.1], [5.995, 3.833, 6.877], [8.076, 2.392, 7.335], [6.424, 0.34, 9.803], [6.496, 7.818, 15.099], [9.087, 5.544, 6.211], [8.413, 2.829, 10.337], [3.85, 4.76, 8.578], [1.348, 7.886, 11.616], [0.737, 5.589, 12.662], [7.698, 4.162, 9.625], [1.254, 6.309, 11.331], [6.465, 2.39, 7.359], [5.886, 5.038, 11.13], [0.342, 6.283, 9.963], [7.822, 8.332, 11.108], [5.954, 4.296, 18.714], [7.715, 0.578, 18.315], [4.268, 0.271, 20.351], [7.76, 1.533, 21.93], [2.702, 6.686, 17.713], [0.95, 5.569, 18.287], [0.995, 5.372, 14.643], [6.006, 2.684, 22.359], [0.209, 1.744, 13.576], [6.193, 8.4, 16.913], [9.506, 4.118, 20.828], [0.691, 1.867, 16.532], [4.268, 5.52, 20.346], [9.513, 0.242, 22.304], [0.757, 0.276, 20.347], [4.262, 6.78, 21.927], [2.784, 1.546, 17.938], [2.36, 3.865, 14.474], [9.516, 7.933, 22.357], [7.764, 8.249, 20.544], [4.265, 8.247, 20.539], [6.118, 9.525, 18.718], [4.528, 1.649, 12.949], [4.261, 1.533, 21.93], [0.516, 7.239, 15.623], [4.186, 5.335, 18.128], [2.901, 6.242, 15.098], [9.571, 3.236, 16.72], [4.597, 4.509, 13.471], [0.758, 1.533, 21.929], [0.823, 4.477, 16.619], [0.757, 3.0, 20.537], [0.759, 6.784, 21.924], [5.941, 1.495, 17.996], [4.215, 4.194, 16.397], [8.956, 2.862, 13.586], [6.017, 0.242, 22.302], [4.26, 2.994, 20.535], [2.51, 5.491, 22.289], [9.513, 9.37, 20.831], [7.756, 5.526, 20.347], [2.509, 4.114, 20.825], [7.758, 2.999, 20.539], [0.752, 5.524, 20.344], [9.716, 4.238, 14.732], [2.52, 4.299, 18.774], [8.06, 7.343, 17.321], [9.77, 8.38, 16.982], [5.713, 6.657, 17.804], [2.51, 7.931, 22.355], [3.195, 1.24, 15.189], [4.197, 0.175, 18.225], [9.52, 4.616, 18.549], [6.011, 5.491, 22.303], [9.527, 9.754, 18.544], [6.01, 7.932, 22.361], [2.429, 7.978, 16.061], [6.016, 9.366, 20.833], [7.768, 0.275, 20.348], [0.938, 0.536, 18.128], [7.551, 5.518, 18.166], [6.009, 4.118, 20.83], [9.235, 1.843, 18.188], [9.508, 2.684, 22.357], [2.51, 0.241, 22.298], [7.762, 6.78, 21.931], [2.509, 2.682, 22.355], [4.232, 9.123, 16.811], [2.431, 9.682, 18.755], [0.762, 8.25, 20.533], [9.507, 5.492, 22.299], [2.513, 9.366, 20.83], [5.944, 3.095, 16.774], [7.304, 0.908, 15.566], [3.211, 3.293, 12.733], [4.934, 7.657, 13.0], [9.125, 3.285, 11.691], [2.489, 2.894, 16.373], [0.936, 9.708, 16.482], [4.872, 2.311, 9.868], [3.699, 4.804, 14.845], [7.556, 10.114, 16.48], [1.207, 0.727, 14.989], [0.135, 7.356, 18.294], [7.668, 4.159, 16.753], [0.894, 1.144, 12.337], [5.049, 9.981, 14.164], [8.465, 1.884, 15.388]]}, "run_times": ["melt and quench of 2 cells with the learned potential PET-MAD, 64 runs (160 atoms): 2,148 to 7,943 s each on 4 vCPUs (AMD EPYC, Intel Xeon).", "r²SCAN relaxation, 126 runs (160 atoms): 101 to 791 s each on 16 vCPUs (AMD EPYC, Intel Xeon).", "HSE06 single point, 4 runs (160 atoms): 426 to 880 s each on 16 vCPUs (AMD EPYC, Intel Xeon)."]}